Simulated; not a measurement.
{"formula": "BiCuPtSe3", "space_group": "P2_12_12_1", "property": "relaxed structure and formation energy", "method": {"name": "r²SCAN", "program": "dft", "known_error": "On compounds other than oxides and halides in our tests, it missed measured formation enthalpies by 0.06 eV per atom and volumes by 1.6% on average. Its competing phases and elements may have used any of our builds. Put on one zero, their energies agreed within 0.13 meV per atom in nine of ten, but about one magnetic run in fifty ended in another state."}, "notes": ["A learned potential took the relaxation's first steps, and DFT finished it. No distortion of lower symmetry was looked for, except any that an order of spins or orbitals brings, so the crystal may be unstable against one.", "The values with spin–orbit coupling rest on a further run, with no atom moved. All the others leave it out. In our tests on four compounds of Pb, formation energies lay 0.12 eV per atom below measured enthalpies on average without the coupling, and 0.03 below with it.", "The hull is built from a list of measured and predicted phases of these elements, in the same method. Most of those were relaxed by a learned potential and then loosely by DFT, which in a few left the potential's cell as it was.", "In our tests the cohesive energies of 22 transition metals missed by 0.4 eV per atom on average, and a compound carries its elements' errors in proportion.", "Without spin–orbit coupling, which lowers free atoms of Tl, Pb, Bi and Po, the cohesive energy is too high.", "A label such as Se1 counts that element's sites, in the structure's order.", "Our list of phases has no other structure of this formula, so none was compared.", "Its band edges weren't searched for again with spin–orbit coupling, so its gap with that may be too wide. Its two gaps alone don't show whether spin–orbit coupling has inverted the bands.", "r²SCAN puts Cu's and Ag's filled d levels too high, so such a compound's gap is typically 0.6 to 1.1 eV too narrow, and can close.", "With spin–orbit coupling a gap in r²SCAN is usually too narrow, unless the bands are inverted, so it needn't be nearer the real one than the gap without."], "caution": "Some of these results are doubtful; see the notes after them.", "values": {"formation_energy_eV_per_atom": -0.384, "energy_above_hull_meV_per_atom": 0, "cohesive_energy_eV_per_atom": 3.62, "band_gap_eV": 0.46, "gap_is_direct": false, "least_direct_gap_eV": 0.52, "density_g_per_cm3": 8.54, "volume_Å3_per_atom": 22.82, "magnetic_order": "none", "formation_energy_with_spin_orbit_eV_per_atom": -0.341, "band_gap_with_spin_orbit_eV": 0.31, "least_direct_gap_with_spin_orbit_eV": 0.36, "dimensions_of_bonding": 3, "is_polar": false, "nearest_neighbours_Å": {"Cu–Se": 2.37, "Pt–Se": 2.46, "Bi–Se": 2.8}, "neighbours": {"Bi": "4 Se at 2.80 to 3.07 Å and 2 Pt at 3.13 and 3.27 Å [BiSe₄, all to one side, with angles of 75 to 151°]", "Cu": "4 Se at 2.37 to 2.41 Å [CuSe₄, with angles of 99 to 119°]", "Pt": "4 Se (1 at 2.46, 2 at 2.47 and 1 at 2.49 Å) and 2 Bi at 3.13 and 3.27 Å [PtSe₄ square]", "Se1": "1 Cu at 2.37 Å, 1 Pt at 2.49 Å (Cu–Se–Pt 113°) and 2 Bi at 2.80 and 3.07 Å", "Se2": "2 Cu at 2.38 and 2.39 Å, 1 Pt at 2.47 Å and 1 Bi at 2.87 Å", "Se3": "1 Cu at 2.41 Å, 2 Pt at 2.46 and 2.47 Å and 1 Bi at 2.84 Å"}, "shortest_distances_of_other_pairs_Å": {"Cu–Cu": 3.7, "Bi–Cu": 3.7}, "lowest_mixture_of_other_formulas": [{"formula": "Bi2Se3", "space_group": "R-3m", "share_of_atoms": 0.417, "formation_energy_eV_per_atom": -0.431, "structure_is_from": "the Materials Project"}, {"formula": "PtSe2", "space_group": "P-3m1", "share_of_atoms": 0.354, "formation_energy_eV_per_atom": -0.458, "structure_is_from": "the Materials Project"}, {"formula": "PtCu3", "space_group": "Pm-3m", "share_of_atoms": 0.194, "formation_energy_eV_per_atom": -0.158, "structure_is_from": "the Materials Project"}, {"formula": "Cu3Se2", "space_group": "P-42_1m", "share_of_atoms": 0.035, "formation_energy_eV_per_atom": -0.191, "structure_is_from": "the Materials Project"}], "energy_above_that_mixture_meV_per_atom": -5}, "structure": {"cell": {"a": 5.094, "b": 8.076, "c": 13.314}, "sites": [["Bi", "4a", 0.1098, 0.1213, 0.138], ["Cu", "4a", 0.0319, 0.1135, 0.4426], ["Pt", "4a", 0.0077, 0.6365, 0.7489], ["Se", "4a", 0.2389, 0.1364, 0.9126], ["Se", "4a", 0.2399, 0.634, 0.9121], ["Se", "4a", 0.2446, 0.3836, 0.7011]], "relaxed_in": "r²SCAN", "before_relaxation": {"source": "a calculated one from the Open Quantum Materials Database", "space_group": "P2_12_12_1", "cell": {"a": 5.115, "b": 8.129, "c": 13.431}, "sites": [["Bi", "4a", 0.1178, 0.1201, 0.1378], ["Cu", "4a", 0.0346, 0.1124, 0.4431], ["Pt", "4a", 0.007, 0.6369, 0.7492], ["Se", "4a", 0.2384, 0.1389, 0.9124], ["Se", "4a", 0.2397, 0.6335, 0.9121], ["Se", "4a", 0.2474, 0.3844, 0.7017]]}}, "notes_on_the_results": {"notes": ["With a gap as narrow as this crystal's, r²SCAN can put the wrong valley lowest, as it does in Ge.", "Through its 4 Se, Bi shares edges with 2 Pt, and corners with 2 Bi (Bi–Se–Bi 114°), 5 Cu and 1 Pt. Through its 4 Se, Cu shares corners with 5 Bi, 2 Cu (Cu–Se–Cu 102°) and 5 Pt. Through its 4 Se, Pt shares edges with 2 Bi, and corners with 1 Bi, 5 Cu and 2 Pt (Pt–Se–Pt 110°).", "The formation energy is relative to rhombohedral Bi, fcc Cu, fcc Pt and trigonal Se.", "No moments survive from a start with parallel spins.", "The band gap is indirect, from Γ to a point near k = (0.33, 0, 0). The least direct gap lies at a point near k = (0.29, 0, 0). Here k is in the reciprocal axes of the conventional cell."]}, "run_times": {"relaxation_and_ground_state": ["The learned potential PET-MAD, first guess at the structure, which DFT may not use (24 atoms): 13 s on 4 vCPUs (AMD EPYC).", "r²SCAN single point, 2 runs (24 atoms, 24 k-points): 32 s and 83 s (spin-polarised) on 4 vCPUs (AMD EPYC).", "r²SCAN single point, 2 runs (24 atoms): 22 s (72 k-points) and 27 s (96 k-points) on 16 vCPUs (AMD EPYC).", "r²SCAN relaxation (24 atoms, 36 k-points, 6 steps): 31 s on 16 vCPUs (AMD EPYC).", "r²SCAN single point with band energies, 2 runs (24 atoms, 40 k-points): 34 s (bands at 25 k-points) and 50 s (bands at 79 k-points) on 16 vCPUs (AMD EPYC).", "r²SCAN+SOC single point with band energies (24 atoms, 24 k-points, bands at 16 k-points): 90 s on 16 vCPUs (AMD EPYC).", "Together these used 76 vCPU-minutes."]}}